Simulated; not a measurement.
{"formula": "Sr(OH)2", "space_group": "Pnma", "property": "point defect", "of": {"defect": "C on O's site", "site_is_one_of": [["O", "4c", 0.3737, 0.25, 0.8706], ["O", "4c", 0.3939, 0.25, 0.3473]]}, "method": {"name": "r²SCAN supercell at one k-point, searched from several starting structures in PBEsol, corrected for its size, and set against HSE06's band edges", "program": "VASP 6.6.1, with our DFT code for the band edges and the permittivity, and pydefect 0.10.1 for the correction", "known_error": "Twenty-four acceptors' levels were 0.26 eV from measured ones on average, and mostly too deep; formation energies were 0.5 eV off for Schottky and Frenkel pairs, nearly all in halides, and a like calculation of neutral oxygen vacancies was 0.8 eV off."}, "notes": ["Charges from +4 to −2 were calculated, in a supercell of 80 atoms whose images lie 9.9 Å apart. There, at one mean-value k-point, away from Γ, VASP relaxed 30 defect structures with PBEsol, and then, with r²SCAN, the best at each charge that the defect held. A relaxation stops, often at its first step in the second functional, once it is predicted to gain under 4 meV more in the first or 8 meV in the second, and that gain is counted. One that runs out of steps may have up to 50 meV left. The size correction (after Kumagai and Oba) uses a static permittivity of 8.8 to 9.6 by axis.", "The remaining notes are on the crystal's structure and ground state.", "The gap in r²SCAN is typically 20 to 30% too narrow, by our tests."], "caution": "Some of these results are doubtful; see the notes after them.", "structure": {"cell": {"a": 9.833, "b": 3.915, "c": 6.041}, "sites": [["Sr", "4c", 0.1602, 0.25, 0.102], ["O", "4c", 0.3737, 0.25, 0.8706], ["O", "4c", 0.3939, 0.25, 0.3473], ["H", "4c", 0.4093, 0.25, 0.1885], ["H", "4c", 0.4717, 0.25, 0.8718]], "relaxed_in": "r²SCAN", "starting_structure": "a calculated one from the Materials Project"}, "values": {"stable_charges": null, "transition_levels": null, "formation_energy_with_fermi_level_at_valence_band_top_eV": null, "formation_energy_with_fermi_level_in_mid_gap_eV": null}, "ground_state": {"method": "r²SCAN", "program": "our DFT code", "energy_above_hull_meV_per_atom": 0, "magnetic_order": "none"}, "notes_on_the_results": {"notes": ["The band edges are HSE06's, by our DFT code, 5.9 eV apart. Aligned by the mean electrostatic potential, HSE06's valence-band top lies 0.83 eV below r²SCAN's, and its conduction-band bottom 0.34 eV above r²SCAN's, whose gap is 4.75 eV with the supercell's settings. Unless it is said below, a deep level stays put while those edges move, so its depth changes by that edge's shift.", "The defect's levels aren't settled, since at a charge of +4 and +2 a run didn't finish or didn't settle.", "The study goes on without counting those runs of the defect, so none of the numbers below is settled. As the Fermi level rises through the gap, the defect's charge goes from +4 to +1, then 0, then −2. (+4/+1) lies 2.25 eV above the valence-band top and 3.66 eV below the conduction-band bottom. It takes more than one electron at once (negative U), and there the charge +3 lies 0.38 eV higher and +2 lies 0.98 eV higher. (+1/0) lies 3.66 eV above the valence-band top and 2.26 eV below the conduction-band bottom. (0/−2) lies 4.96 eV above the valence-band top and 0.96 eV below the conduction-band bottom. It takes more than one electron at once (negative U), and there the charge −1 lies 0.13 eV higher.", "At a charge of −2, it has 2 H at 1.11 Å, where O had 1 H at 0.96 Å, and lies 0.5 Å off the site, and 2 H atoms have moved 0.7 to 0.8 Å off their sites. At a charge of 0, it has 2 H at 1.11 Å, where O had 1 H at 0.96 Å, and lies 1.1 Å off the site, and one H atom has moved 1.6 Å off its site. At a charge of +1, with one unpaired electron and 88% of the atoms' spin on one C and one O, it has 2 H at 1.10 Å and 1 O at 1.33 Å, where O had 1 H at 0.96 Å, and lies 1.4 Å off the site, and one H atom has moved 1.6 Å off its site. At a charge of +4, it has 1 H at 1.10 Å and 2 O at 1.27 Å, where O had 1 H at 0.96 Å, and lies 2.2 Å off the site, and one H atom has moved 1.8 Å away from the defect's site.", "Formation energy, not settled: 4.21 eV with the Fermi level in mid-gap (−5.51 eV at the valence-band top and 2.99 eV at the conduction-band bottom), under the conditions of growth that favour the defect most, with chemical potentials, counted from the elements at 0 K, of −1.38 eV for C and −2.50 eV for O, in equilibrium with H₂ gas at 1000 K and 1 bar, solid SrO from the Materials Project and solid SrCO₃ from the Materials Project. Where the energy is below zero, the defect would form until it had moved the Fermi level.", "At a charge of +4 the defect can capture an electron from the conduction-band bottom, which frees 3.28 eV. Its luminescence isn't settled, since its levels aren't, so these numbers are only for information. The atoms then rearrange, by 4.7 amu^½ Å in mass-weighted distance, and give 1.95 eV to phonons, so the emission peaks at 1.33 eV. Of that relaxation, 0.63 eV is the correction for the cell's size, mostly for the ions' polarisation beyond it. The motion and its forces are only those within the cell. An atom moves by 1.5 Å or more, so that distance is too long if a like site lies nearer. By the forces that set off that motion, the phonons' mean energy is 68 meV, and so the Huang–Rhys factor is 29. That makes the band 0.86 eV wide at half its height in the cold, and 0.92 eV at 300 K. The two states' parabolas cross 0.23 eV up, which is the classical barrier to capture without light. Any error in HSE06's gap passes into these energies. This capture is at the level (+4/+3), 2.63 eV above the valence-band top and 3.28 eV below the conduction-band bottom. That isn't among the levels above, since the state at a charge of +3 misses being stable by 0.38 eV where it comes nearest. In that state, with one unpaired electron and 55% of the atoms' spin on one C, it has 1 H at 1.10 Å, where O had 1 H at 0.96 Å, and lies 1.5 Å off the site, and 2 H atoms have moved 0.9 to 1.0 Å off their sites.", "At a charge of +4, +2 and −2 at least one starting structure didn't settle, or rearranged the whole cell, and is left out. It didn't settle on every site, so a lower one may have been missed.", "No charge more positive than +4 was calculated, though it may reach one, so a level may be missing, and the formation energy too high. At a charge of +4 it has moved so far that it is really an interstitial beside a vacancy. Only the nearest neighbours are listed, so longer bonds may be left out.", "The remaining notes are on the crystal's structure and ground state.", "An estimate puts this formula's other structure higher. It rests on a stored DFT result in ABINIT's r²SCAN, shifted by a fit to the scale of our DFT code's r²SCAN. Only the shift depends on a structure that a learned potential relaxed."]}, "run_times": {"this_property": ["Our DFT code, r²SCAN single point (20 atoms, 40 k-points): 6 s on 4 vCPUs (Intel Xeon).", "Our DFT code, HSE06 single point with band energies (20 atoms, 30 k-points, bands at 2 k-points): 36 s on 16 vCPUs (AMD EPYC).", "Our DFT code, r²SCAN single point with band energies (20 atoms, 96 k-points, bands at 4 k-points): 15 s on 4 vCPUs (Intel Xeon).", "Our DFT code, r²SCAN DFPT Γ-point phonons, permittivity and Born charges with their ground state (20 atoms, 40 k-points, further k-points of its own for the field's response): 32 s on 16 vCPUs (AMD EPYC).", "pydefect, finite-size charge corrections, 40 runs: 1 to 3 s each on 4 vCPUs, summing to 86 s.", "Its runs, timed or not, include those on the perfect crystal, and any on an element, but not those behind its hull of competing phases."]}}